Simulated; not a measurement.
{"formula": "Rb5UO5", "space_group": "C2/m", "property": "band gap", "method": {"name": "HSE06, without phonons or spin–orbit coupling", "program": "dft", "known_error": "In our tests HSE06 closed several narrow gaps, of up to 0.3 eV, and an optical one of 0.75 eV. A zero can also be false where the real crystal has a lower symmetry."}, "notes": ["No moments were allowed, so a gap that needs them would be missed.", "The calculation keeps the crystal's symmetry, so it could miss a gap that needs orbitals or charges to order, or atoms to pair."], "caution": "The crystal's structure or ground state is in some doubt; see the notes after the results.", "structure": {"cell": {"a": 14.608, "b": 4.456, "c": 9.734, "beta": 102.95}, "sites": [["Rb", "2a", 0, 0, 0], ["Rb", "4i", 0.3447, 0, 0.6354], ["Rb", "4i", 0.365, 0, 0.2465], ["U", "2c", 0, 0, 0.5], ["O", "2d", 0, 0.5, 0.5], ["O", "4i", 0.007, 0, 0.291], ["O", "4i", 0.1425, 0, 0.5598]], "relaxed_in": "r²SCAN+U (U = 1 eV on uranium)", "starting_structure": "a calculated one from the Alexandria database"}, "values": {"band_gap_eV": 0.0, "band_gap_with_spin_orbit_eV": null}, "ground_state": {"method": "r²SCAN+U", "program": "dft", "energy_above_hull_meV_per_atom": 21, "band_gap_eV": 0.0, "band_gap_with_spin_orbit_eV": 0.0, "magnetic_order": "none"}, "notes_on_the_results": {"notes": ["HSE06 with spin–orbit coupling wasn't run.", "The remaining notes are on the crystal's structure and ground state.", "The ground state's Fermi level lies about 0.9 eV above a gap of about 1.0 eV, with 1 electron between them for every 11 atoms.", "The crystal comes out as a metal with its U, which suits insulators: a U favours moments, and an order of charges or orbitals that would open a gap can be missed."]}, "run_times": {"this_property": ["HSE06 single point, 2 runs (11 atoms, 60 k-points): 61 s to 1.8 min each on 16 vCPUs."]}}